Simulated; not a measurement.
{"formula": "Ti3PdAl4", "space_group": "P4/mmm", "property": "relaxed structure and formation energy", "method": {"name": "r²SCAN", "program": "dft", "known_error": "On alloys and other crystals with few anions or none in our tests, it missed measured formation enthalpies by 0.05 eV per atom and volumes by 1.5% on average. Its competing phases and elements may have used any of our builds. Put on one zero, their energies agreed within 0.13 meV per atom in nine of ten, but about one magnetic run in fifty ended in another state."}, "notes": ["A learned potential took the relaxation's first steps, and DFT finished it. No distortion of lower symmetry was looked for, except any that an order of spins or orbitals brings, so the crystal may be unstable against one.", "The hull is built from a list of measured and predicted phases of these elements, in the same method. Most of those were relaxed by a learned potential and then loosely by DFT, which in a few left the potential's cell as it was.", "In our tests the cohesive energies of 22 transition metals missed by 0.4 eV per atom on average, and a compound carries its elements' errors in proportion.", "The states at the Fermi level are averaged over about 0.1 eV.", "A label such as Ti1 counts that element's sites, in the structure's order.", "The formation energy is relative to ω-Ti (lower in r²SCAN than its usual form), fcc Pd (ferromagnetic in r²SCAN, unlike the real metal; the moments lower that metal by about 10 meV per Pd atom) and fcc Al.", "Our list of phases has no other structure of this formula, so none was compared."], "structure": {"cell": {"a": 2.857, "c": 15.314}, "sites": [["Ti", "1a", 0, 0, 0], ["Ti", "2g", 0, 0, 0.2624], ["Pd", "1b", 0, 0, 0.5], ["Al", "2h", 0.5, 0.5, 0.1306], ["Al", "2h", 0.5, 0.5, 0.3894]], "relaxed_in": "r²SCAN", "before_relaxation": {"source": "a calculated one from the Alexandria database", "space_group": "P4/mmm", "cell": {"a": 2.87, "c": 15.349}, "sites": [["Ti", "1a", 0, 0, 0], ["Ti", "2g", 0, 0, 0.2607], ["Pd", "1b", 0, 0, 0.5], ["Al", "2h", 0.5, 0.5, 0.13], ["Al", "2h", 0.5, 0.5, 0.3882]]}}, "values": {"formation_energy_eV_per_atom": -0.561, "energy_above_hull_meV_per_atom": 19, "cohesive_energy_eV_per_atom": 4.63, "band_gap_eV": 0.0, "states_at_fermi_level_per_eV_per_atom": 0.62, "unenhanced_sommerfeld_coefficient_mJ_per_K2_per_mol_of_atoms": 1.45, "density_g_per_cm3": 4.75, "volume_Å3_per_atom": 15.63, "magnetic_order": "none", "list_of_orders": [{"order": "spins opposed in all of the Ti1–Ti1 pairs at 2.86 Å and none at 15.31 Å (0.2 μB on Ti)", "energy_meV_per_magnetic_atom": -1.0}, {"order": "no moments", "energy_meV_per_magnetic_atom": 0}], "dimensions_of_bonding": 3, "is_polar": false, "nearest_neighbours_Å": {"Pd–Al": 2.64, "Ti–Al": 2.8}, "neighbours": {"Ti1": "8 Al at 2.84 Å and 4 Ti at 2.86 Å [cuboctahedron]", "Ti2": "8 Al (4 at 2.80 and 4 at 2.86 Å) and 4 Ti at 2.86 Å [cuboctahedron]", "Pd": "8 Al at 2.64 Å and 4 Pd at 2.86 Å [cuboctahedron]", "Al1": "8 Ti (4 at 2.84 and 4 at 2.86 Å) and 4 Al at 2.86 Å [cuboctahedron]", "Al2": "4 Pd at 2.64 Å, 4 Ti at 2.80 Å and 4 Al at 2.86 Å [cuboctahedron]"}, "shortest_distances_of_other_pairs_Å": {"Ti–Pd": 3.64}, "lowest_mixture_of_other_formulas": [{"formula": "Ti2PdAl3", "space_group": "P6_3/mmc", "share_of_atoms": 0.75, "formation_energy_eV_per_atom": -0.625, "structure_is_by_analogy": true}, {"formula": "TiAl", "space_group": "P4/mmm", "share_of_atoms": 0.25, "formation_energy_eV_per_atom": -0.444, "structure_is_from": "the Materials Project"}], "energy_above_that_mixture_meV_per_atom": 19}, "notes_on_the_results": {"notes": ["The relaxed crystal is itself among the listed phases, one from Alexandria.", "No state is clearly lower than this one, of those found from ten collinear starts. The list's distances and energies, per Ti, are from rougher runs with fewer k-points, on the structure relaxed from parallel spins. With the two compared states relaxed and with the full k-points, the lowest of them lies 0.1 meV per Ti below this state, which is too little to count."]}, "run_times": {"relaxation_and_ground_state": ["The learned potential PET-MAD, first guess at the structure, which DFT may not use (8 atoms): 12 s on 4 vCPUs (AMD EPYC).", "r²SCAN single point, 12 runs: from 8 s (8 atoms, 288 k-points, light settings) to 33 s (16 atoms, 144 k-points, spin-polarised, light settings) on 4 vCPUs (AMD EPYC), summing to 3.6 min.", "r²SCAN single point, 4 runs (16 atoms, spin-polarised): from 10 s (144 k-points, light settings) to 18 s (432 k-points) on 16 vCPUs (AMD EPYC), summing to 57 s.", "r²SCAN relaxation, 2 runs (8 atoms, 324 k-points, spin-polarised, 5 steps): 9 to 15 s each on 16 vCPUs (AMD EPYC).", "r²SCAN single point with band energies (8 atoms, 392 k-points, bands at 175 k-points): 20 s on 4 vCPUs (AMD EPYC).", "Together these used 38 vCPU-minutes."]}}